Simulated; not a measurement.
{"formula": "LaAgSnTe3", "space_group": "Cmcm", "property": "orbital make-up of the electronic states", "method": {"name": "r²SCAN+rVV10, with Löwdin's projections of the states", "program": "our DFT code", "known_error": "In our tests on 61 crystals, our DFT code and VASP agreed within 0.05 eV on a centre and 1 point on a share nine times in ten, but another choice of orbitals often changes a share by 10 to 60% of itself, and typically moves a centre by 0.1 eV, or by 0.3 for an early metal's d and 0.7 for a metal's p."}, "notes": ["Our DFT code projects the states on free atoms' orbitals, made orthogonal by Löwdin's method, and our own script averages over energy, so counts and shares are approximate.", "A shell's centre is the mean energy of the middle 80% of its filled states, over all its element's atoms, and its marks are the means around their 10% and 90% points. Its count includes its share of the bonds, so a formally empty shell has one too.", "Energies are from the valence-band top, and states are counted down to −12 eV, or −17 for La 5d, Sn 5s, Sn 5p, Te 5s and Te 5p. A shell may have gaps between its marks, so its centre is a mean and needn't be a level. Weight in a distant band can pull a mark far out, and the centre too.", "The shares of the highest filled and the lowest empty state are means over any states that are degenerate with them. Those within 0.3 eV can differ, since a flatter band nearby can outweigh that state.", "The rest of the states lies in shells that aren't named, such as most elements' outer s, or in no orbital, as between the atoms. Most metals' empty p shells aren't projected on, so their neighbours' counts and shares take in part of that weight.", "The d shell of La is wide enough to take in part of the neighbours' states, so its weight in the filled states can be too high.", "The f shell of La is empty in the free atom, so its count is mixed in from other states, and its weight in the filled states depends much on the projection.", "These states are calculated without spin–orbit coupling, which would split Sn 5p and Te 5p.", "The remaining notes are on the crystal's structure and ground state.", "r²SCAN+rVV10 puts Cu's and Ag's filled d levels too high, so such a compound's gap is typically 0.6 to 1.1 eV too narrow, and can close."], "values": {"filled_shells": {"Ag 4d": {"electrons_per_atom": 9.8, "centre_eV": -4.33, "lower_mark_eV": -4.7, "upper_mark_eV": -2.7}, "La 5d": {"electrons_per_atom": 2.0, "centre_eV": null, "lower_mark_eV": null, "upper_mark_eV": -0.9}, "La 4f": {"electrons_per_atom": 0.2, "centre_eV": -1.23, "lower_mark_eV": -4.3, "upper_mark_eV": -0.4}, "Sn 5s": {"electrons_per_atom": 1.9, "centre_eV": -6.14, "lower_mark_eV": -8.3, "upper_mark_eV": -1.2}, "Sn 5p": {"electrons_per_atom": 1.7, "centre_eV": null, "lower_mark_eV": null, "upper_mark_eV": -1.5}, "Te 5s": {"electrons_per_atom": 1.8, "centre_eV": -10.8, "lower_mark_eV": -11.3, "upper_mark_eV": -8.0}, "Te 5p": {"electrons_per_atom": 4.5, "centre_eV": -2.18, "lower_mark_eV": -4.6, "upper_mark_eV": -0.7}}, "shares_within_0.3_eV_of_the_valence_band_top_percent": {"Te 5p": 70, "Ag 4d": 8, "Sn 5s": 7, "La 5d": 5, "La 4f": 4, "Sn 5p": 2, "the rest": 3}, "shares_within_0.3_eV_of_the_conduction_band_bottom_percent": {"Sn 5p": 44, "La 5d": 27, "Te 5p": 14, "La 4f": 2, "Ag 4d": 1, "Sn 5s": 1, "Te 5s": 1, "the rest": 10}, "shares_of_the_highest_filled_state_percent": {"Te 5p": 65, "Sn 5s": 11, "La 5d": 8, "Ag 4d": 7, "La 4f": 4, "Sn 5p": 1, "the rest": 3}, "shares_of_the_lowest_empty_state_percent": {"Sn 5p": 46, "La 5d": 27, "Te 5p": 12, "Ag 4d": 2, "Sn 5s": 1, "the rest": 13}}, "structure": {"cell": {"a": 4.4, "b": 14.668, "c": 11.617}, "sites": [["Ag", "4c", 0, 0.477, 0.25], ["La", "4a", 0, 0, 0], ["Sn", "4c", 0, 0.7688, 0.25], ["Te", "4c", 0, 0.0984, 0.25], ["Te", "8f", 0, 0.3496, 0.0704]], "relaxed_in": "r²SCAN+rVV10", "starting_structure": "a calculated one from the Open Quantum Materials Database"}, "ground_state": {"method": "r²SCAN+rVV10", "program": "our DFT code", "energy_above_hull_meV_per_atom": 88, "magnetic_order": "none"}, "notes_on_the_results": {"notes": ["Part of La 5d lies far down, among the s bands, which pull its lower mark down to −9.0 eV, and can pull its centre too, which comes out at −2.71 eV, so neither is given as a value.", "Part of Sn 5p lies far down, among the s bands, which pull its lower mark down to −9.5 eV, and can pull its centre too, which comes out at −3.52 eV, so neither is given as a value."]}, "run_times": {"this_property": ["Our DFT code, r²SCAN+rVV10 single point with density of states (12 atoms, 147 k-points, 845-point k-mesh for the density of states): 47 s on 16 vCPUs (AMD EPYC)."]}}